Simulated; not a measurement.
{"formula": "C10H12N2O6S2", "space_group": "P2_1/c", "property": "spin–orbit splittings at the band edges", "method": {"name": "r²SCAN with spin–orbit coupling", "program": "dft", "known_error": "In our tests on 11 semiconductors with no atom heavier than tellurium, r²SCAN's split-off energies were typically 5% under the measured ones (in Carrier and Wei, arXiv:cond-mat/0403409), while its gaps are usually too narrow, and its spin splittings have had only one test against measurement (Sakano et al., arXiv:1205.3005)."}, "notes": ["The bands, and so the gap, were made self-consistent with spin–orbit coupling, with no atom moved.", "The crystal has an inversion, which with time reversal keeps every level twofold, so no band's spins are split.", "Coordinates of k are in the reciprocal axes of the conventional cell.", "The remaining notes are on the crystal's structure and ground state.", "In a crystal of molecules, the gap in r²SCAN+rVV10 was typically 35 to 45% narrower than by G₀W₀ in our tests."], "structure": {"cell": {"a": 10.798, "b": 7.499, "c": 7.164, "beta": 93.81}, "sites": [["C", "4e", -0.008, 0.1178, 0.3282], ["C", "4e", 0.0632, 0.0151, 0.0343], ["C", "4e", 0.0874, 0.0825, 0.2173], ["C", "4e", 0.1318, 0.5875, 0.2357], ["C", "4e", 0.1588, 0.5227, 0.4127], ["H", "4e", 0.0118, 0.1675, 0.4683], ["H", "4e", 0.1819, 0.1086, 0.2702], ["H", "4e", 0.2059, 0.6171, 0.1463], ["H", "4e", 0.4217, 0.6216, 0.0909], ["H", "4e", 0.4219, 0.5872, 0.8525], ["H", "4e", 0.4515, 0.1804, 0.5263], ["O", "4e", 0.3292, 0.1991, 0.0399], ["O", "4e", 0.3404, 0.6093, 0.6488], ["O", "4e", 0.3907, 0.5394, 0.332], ["N", "4e", 0.4748, 0.5876, 0.9815], ["S", "4e", 0.3173, 0.0103, 0.9871]], "relaxed_in": "r²SCAN+rVV10", "starting_structure": "a measured one from the Crystallography Open Database"}, "values": {"r²SCAN_gap_without_the_coupling_eV": 2.95, "r²SCAN_gap_with_the_coupling_eV": 2.95, "valence_top_at": "zone-boundary point k = (0.5, 0, 0)", "conduction_bottom_at": "Γ", "valence_spin_splitting_meV": 0, "valence_spin_splitting_coefficient_α_eV_Å": 0, "conduction_spin_splitting_meV": 0, "conduction_spin_splitting_coefficient_α_eV_Å": 0}, "ground_state": {"method": "r²SCAN+rVV10", "program": "dft", "energy_above_hull_meV_per_atom": 211, "magnetic_order": "none"}, "notes_on_the_results": {"notes": ["Without the coupling, neither edge is a threefold level that lies clear of the other bands, so no split-off energy is given."]}, "run_times": {"this_property": ["r²SCAN single point, 2 runs (64 atoms): 5 s (24 k-points) and 24 s (72 k-points) on 16 vCPUs.", "r²SCAN single point with band energies, 2 runs (64 atoms, 24 k-points): 10 s (bands at 22 k-points) and 42 s (bands at 69 k-points) on 16 vCPUs.", "r²SCAN+SOC single point with band energies (64 atoms, 24 k-points, with a search for the band edges over many further k-points): 35 s on 16 vCPUs (Intel Xeon).", "Together these used 31 vCPU-minutes."]}}